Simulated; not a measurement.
{"series": "Ions by the loss of OH from In(OH)X2, in the gas", "what_changes": "the ligand X", "about": "These values are gathered from the members' own records, and the series may have further members that aren't given here. A pair of members is compared in the methods that have both. The methods disagree on it if two put it in opposite orders, each by more than any stated margin, and it's otherwise too close to tell if one is within that margin. Signs are counted likewise. A percentage is null where the mean size is within the margin. Agreement between methods doesn't show that they're right.", "quantities": [{"quantity": "the threshold at 0 K of dissociative attachment, with the electron on what is lost, in eV", "methods_and_checks": ["A threshold is the least energy that an electron has to bring for the parts at rest, with no barrier or resonance calculated, and a negative one means that the step gives out energy. Single points in PySCF, in a triple-zeta basis with diffuse functions (quadruple zeta for CCSD(T)), on ωB97X-D3(BJ) structures, with a shared spin–orbit shift and, unless the value is vertical, zero-point energy. A member may never have been made. Each ion has the lowest form that any start reached. Other isomers weren't searched for, and may lie lower. Thresholds of attachment aren't checked against measurements."], "members": [{"member": "e⁻ + InH2(OH) → InH2 + OH⁻ (X = H)", "ωB97M-V": 2.22, "PBE0-D3(BJ)": 2.2, "r²SCAN-D4": 2.19, "B2GP-PLYP-D3(BJ)": 2.2, "CCSD(T)": 2.21}, {"member": "e⁻ + InMe2(OH) → InMe2 + OH⁻ (X = Me)", "ωB97M-V": 2.29, "PBE0-D3(BJ)": 2.25, "r²SCAN-D4": 2.24, "B2GP-PLYP-D3(BJ)": 2.23, "CCSD(T)": 2.27}, {"member": "e⁻ + InF2(OH) → InF2 + OH⁻ (X = F)", "ωB97M-V": 1.69, "PBE0-D3(BJ)": 1.66, "r²SCAN-D4": 1.63, "B2GP-PLYP-D3(BJ)": 1.64, "CCSD(T)": 1.72}, {"member": "e⁻ + InCl2(OH) → InCl2 + OH⁻ (X = Cl)", "ωB97M-V": 1.77, "PBE0-D3(BJ)": 1.73, "r²SCAN-D4": 1.71, "B2GP-PLYP-D3(BJ)": 1.7, "CCSD(T)": 1.78}, {"member": "e⁻ + In(OH)(Me-amd)2 → In(Me-amd)2 + OH⁻ (X = Me-amd, N,N'-dimethylacetamidinato)", "ωB97M-V": 2.24, "PBE0-D3(BJ)": 2.2, "r²SCAN-D4": 2.15, "B2GP-PLYP-D3(BJ)": 2.19}], "agreement": {"margin": 0.05, "all methods": {"on_each_member's_sign": {"agree": 5, "disagree": 0}, "on_each_pair's_order": {"agree": 7, "disagree": 0, "too_close_to_tell": 3}}, "PBE0-D3(BJ) against ωB97M-V": {"on_each_member's_sign": {"agree": 5, "disagree": 0}, "on_each_pair's_order": {"agree": 7, "disagree": 0, "too_close_to_tell": 3}, "mean_difference": -0.034, "mean_absolute_difference_as_percent_of_the_mean_size": 1.7, "mean_absolute_difference_in_changes_between_members_as_percent_of_their_mean_size": 3.0}, "r²SCAN-D4 against ωB97M-V": {"on_each_member's_sign": {"agree": 5, "disagree": 0}, "on_each_pair's_order": {"agree": 7, "disagree": 0, "too_close_to_tell": 3}, "mean_difference": -0.058, "mean_absolute_difference_as_percent_of_the_mean_size": 2.8, "mean_absolute_difference_in_changes_between_members_as_percent_of_their_mean_size": 7.8}, "B2GP-PLYP-D3(BJ) against ωB97M-V": {"on_each_member's_sign": {"agree": 5, "disagree": 0}, "on_each_pair's_order": {"agree": 7, "disagree": 0, "too_close_to_tell": 3}, "mean_difference": -0.05, "mean_absolute_difference_as_percent_of_the_mean_size": 2.4, "mean_absolute_difference_in_changes_between_members_as_percent_of_their_mean_size": 6.6}, "CCSD(T) against ωB97M-V": {"on_each_member's_sign": {"agree": 4, "disagree": 0}, "on_each_pair's_order": {"agree": 6, "disagree": 0}, "mean_difference": 0.0025, "mean_absolute_difference_as_percent_of_the_mean_size": 0.9, "mean_absolute_difference_in_changes_between_members_as_percent_of_their_mean_size": 7.6}}}, {"quantity": "the threshold at 0 K of dissociative ionisation, in eV", "methods_and_checks": ["A threshold is the least energy that an electron has to bring for the parts at rest, with no barrier or resonance calculated, and a negative one means that the step gives out energy. Single points in PySCF, in a triple-zeta basis with diffuse functions (quadruple zeta for CCSD(T)), on ωB97X-D3(BJ) structures, with a shared spin–orbit shift and, unless the value is vertical, zero-point energy. A member may never have been made. Each ion has the lowest form that any start reached. Other isomers weren't searched for, and may lie lower. The check that follows covers only the members that are marked as within it. On 16 measured thresholds of dissociative ionisation (of halomethanes, three hydrides and three carbonyls), ωB97M-V is off by a mean of 0.25 eV (2.1%), which passes the limit of 3% that was set beforehand, as do its trends."], "members": [{"member": "e⁻ + InH2(OH) → InH2⁺ + OH + 2 e⁻ (X = H)", "ωB97M-V": 10.59, "PBE0-D3(BJ)": 10.49, "r²SCAN-D4": 10.61, "B2GP-PLYP-D3(BJ)": 10.58, "CCSD(T)": 10.67}, {"member": "e⁻ + InMe2(OH) → InMe2⁺ + OH + 2 e⁻ (X = Me)", "ωB97M-V": 9.81, "PBE0-D3(BJ)": 9.64, "r²SCAN-D4": 9.75, "B2GP-PLYP-D3(BJ)": 9.76, "CCSD(T)": 9.9}, {"member": "e⁻ + InF2(OH) → InF2⁺ + OH + 2 e⁻ (X = F)", "ωB97M-V": 12.39, "PBE0-D3(BJ)": 12.28, "r²SCAN-D4": 12.33, "B2GP-PLYP-D3(BJ)": 12.43, "CCSD(T)": 12.5}, {"member": "e⁻ + InCl2(OH) → InCl2⁺ + OH + 2 e⁻ (X = Cl)", "ωB97M-V": 11.57, "PBE0-D3(BJ)": 11.45, "r²SCAN-D4": 11.56, "B2GP-PLYP-D3(BJ)": 11.56, "CCSD(T)": 11.68}, {"member": "e⁻ + In(OH)(Me-amd)2 → In(Me-amd)2⁺ + OH + 2 e⁻ (X = Me-amd, N,N'-dimethylacetamidinato)", "ωB97M-V": 8.74, "PBE0-D3(BJ)": 8.59, "r²SCAN-D4": 8.72, "B2GP-PLYP-D3(BJ)": 8.7}], "agreement": {"margin": 0.05, "all methods": {"on_each_member's_sign": {"agree": 5, "disagree": 0}, "on_each_pair's_order": {"agree": 10, "disagree": 0}}, "PBE0-D3(BJ) against ωB97M-V": {"on_each_member's_sign": {"agree": 5, "disagree": 0}, "on_each_pair's_order": {"agree": 10, "disagree": 0}, "mean_difference": -0.13, "mean_absolute_difference_as_percent_of_the_mean_size": 1.2, "mean_absolute_difference_in_changes_between_members_as_percent_of_their_mean_size": 2.0}, "r²SCAN-D4 against ωB97M-V": {"on_each_member's_sign": {"agree": 5, "disagree": 0}, "on_each_pair's_order": {"agree": 10, "disagree": 0}, "mean_difference": -0.026, "mean_absolute_difference_as_percent_of_the_mean_size": 0.3, "mean_absolute_difference_in_changes_between_members_as_percent_of_their_mean_size": 2.3}, "B2GP-PLYP-D3(BJ) against ωB97M-V": {"on_each_member's_sign": {"agree": 5, "disagree": 0}, "on_each_pair's_order": {"agree": 10, "disagree": 0}, "mean_difference": -0.014, "mean_absolute_difference_as_percent_of_the_mean_size": 0.3, "mean_absolute_difference_in_changes_between_members_as_percent_of_their_mean_size": 2.3}, "CCSD(T) against ωB97M-V": {"on_each_member's_sign": {"agree": 4, "disagree": 0}, "on_each_pair's_order": {"agree": 6, "disagree": 0}, "mean_difference": 0.0975, "mean_absolute_difference_as_percent_of_the_mean_size": 0.9, "mean_absolute_difference_in_changes_between_members_as_percent_of_their_mean_size": 1.3}}}, {"quantity": "the threshold at 0 K of dissociative attachment, with the electron on what remains, in eV", "methods_and_checks": ["A threshold is the least energy that an electron has to bring for the parts at rest, with no barrier or resonance calculated, and a negative one means that the step gives out energy. Single points in PySCF, in a triple-zeta basis with diffuse functions (quadruple zeta for CCSD(T)), on ωB97X-D3(BJ) structures, with a shared spin–orbit shift and, unless the value is vertical, zero-point energy. A member may never have been made. Each ion has the lowest form that any start reached. Other isomers weren't searched for, and may lie lower. Thresholds of attachment aren't checked against measurements."], "members": [{"member": "e⁻ + InH2(OH) → InH2⁻ + OH (X = H)", "ωB97M-V": 2.57, "PBE0-D3(BJ)": 2.46, "r²SCAN-D4": 2.5, "B2GP-PLYP-D3(BJ)": 2.61, "CCSD(T)": 2.58}, {"member": "e⁻ + InMe2(OH) → InMe2⁻ + OH (X = Me)", "ωB97M-V": 2.76, "PBE0-D3(BJ)": 2.68, "r²SCAN-D4": 2.68, "B2GP-PLYP-D3(BJ)": 2.74, "CCSD(T)": 2.73}, {"member": "e⁻ + InF2(OH) → InF2⁻ + OH (X = F)", "ωB97M-V": 0.23, "PBE0-D3(BJ)": 0.17, "r²SCAN-D4": 0.21, "B2GP-PLYP-D3(BJ)": 0.17, "CCSD(T)": 0.28}, {"member": "e⁻ + InCl2(OH) → InCl2⁻ + OH (X = Cl)", "ωB97M-V": 0.17, "PBE0-D3(BJ)": 0.1, "r²SCAN-D4": 0.13, "B2GP-PLYP-D3(BJ)": 0.09, "CCSD(T)": 0.2}, {"member": "e⁻ + In(OH)(Me-amd)2 → In(Me-amd)2⁻ + OH (X = Me-amd, N,N'-dimethylacetamidinato)", "ωB97M-V": 2.53, "PBE0-D3(BJ)": 2.48, "r²SCAN-D4": 2.43, "B2GP-PLYP-D3(BJ)": 2.52}], "agreement": {"margin": 0.05, "all methods": {"on_each_member's_sign": {"agree": 5, "disagree": 0}, "on_each_pair's_order": {"agree": 9, "disagree": 0, "too_close_to_tell": 1}}, "PBE0-D3(BJ) against ωB97M-V": {"on_each_member's_sign": {"agree": 5, "disagree": 0}, "on_each_pair's_order": {"agree": 9, "disagree": 0, "too_close_to_tell": 1}, "mean_difference": -0.074, "mean_absolute_difference_as_percent_of_the_mean_size": 4.5, "mean_absolute_difference_in_changes_between_members_as_percent_of_their_mean_size": 1.9}, "r²SCAN-D4 against ωB97M-V": {"on_each_member's_sign": {"agree": 5, "disagree": 0}, "on_each_pair's_order": {"agree": 9, "disagree": 0, "too_close_to_tell": 1}, "mean_difference": -0.062, "mean_absolute_difference_as_percent_of_the_mean_size": 3.8, "mean_absolute_difference_in_changes_between_members_as_percent_of_their_mean_size": 2.7}, "B2GP-PLYP-D3(BJ) against ωB97M-V": {"on_each_member's_sign": {"agree": 5, "disagree": 0}, "on_each_pair's_order": {"agree": 9, "disagree": 0, "too_close_to_tell": 1}, "mean_difference": -0.026, "mean_absolute_difference_as_percent_of_the_mean_size": 2.5, "mean_absolute_difference_in_changes_between_members_as_percent_of_their_mean_size": 3.9}, "CCSD(T) against ωB97M-V": {"on_each_member's_sign": {"agree": 4, "disagree": 0}, "on_each_pair's_order": {"agree": 6, "disagree": 0}, "mean_difference": 0.015, "mean_absolute_difference_as_percent_of_the_mean_size": 2.1, "mean_absolute_difference_in_changes_between_members_as_percent_of_their_mean_size": 2.6}}}]}